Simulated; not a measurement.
{"formula": "TbIrSi3", "space_group": "I4mm", "property": "orbital make-up of the electronic states", "method": {"name": "r²SCAN, with Löwdin's projections of the states", "program": "our DFT code", "known_error": "In our tests on 61 crystals, our DFT code and VASP agreed within 0.05 eV on a centre and 1 point on a share nine times in ten, but another choice of orbitals often changes a share by 10 to 60% of itself, and typically moves a centre by 0.1 eV, or by 0.3 for an early metal's d and 0.7 for a metal's p."}, "notes": ["Our DFT code projects the states on free atoms' orbitals, made orthogonal by Löwdin's method, and our own script averages over energy, so counts and shares are approximate.", "A shell's centre is the mean energy of the middle 80% of its filled states, over all its element's atoms, and its marks are the means around their 10% and 90% points. Its count includes its share of the bonds, so a formally empty shell has one too.", "Energies are from the Fermi level, and states are counted down to −12 eV, or −17 for Tb 5d and Si 3p. A shell may have gaps between its marks, so its centre is a mean and needn't be a level. Weight in a distant band can pull a mark far out, and the centre too.", "Densities of states are of both spins, and are converged to about 5%, except beside narrow peaks and in dips. Those at the Fermi level are averaged over about 0.1 eV, so beside a steep edge they take in its tail.", "The rest of the states lies in shells that aren't named, such as most elements' outer s, or in no orbital, as between the atoms. Most metals' empty p shells aren't projected on, so their neighbours' counts and shares take in part of that weight.", "The d shell of Tb is wide enough to take in part of the neighbours' states, so its weight in the filled states and at the Fermi level can be too high.", "These states are calculated without spin–orbit coupling, which would split Ir 5d.", "The remaining notes are on the crystal's structure and ground state.", "Tb is calculated as trivalent, with its 4f electrons held in the core, so their moment and levels are left out. Its PAW file is pslibrary's, regenerated with an added f projector that was set by agreement with VASP.", "The ground state's values with spin–orbit coupling are our DFT code's without it, plus the changes that VASP finds in r²SCAN, since our DFT code can't add it with our PAW files that hold 4f electrons in the core."], "values": {"filled_shells": {"Tb 5d": {"electrons_per_atom": 2.2, "centre_eV": -3.55, "lower_mark_eV": -9.0, "upper_mark_eV": -0.9}, "Ir 5d": {"electrons_per_atom": 8.1, "centre_eV": -4.15, "lower_mark_eV": -6.5, "upper_mark_eV": -2.0}, "Si 3p": {"electrons_per_atom": 2.7, "centre_eV": -4.53, "lower_mark_eV": -9.2, "upper_mark_eV": -1.3}}, "states_at_the_fermi_level_per_eV_per_atom": 0.25, "mean_states_per_eV_per_atom_in_ranges_from_the_fermi_level": {"−1.5 to 0 eV": 0.3, "−0.3 to 0 eV": 0.24, "0 to 0.3 eV": 0.29, "0 to 1.5 eV": 0.3}, "shares_at_the_fermi_level_percent": {"Si 3p": 45, "Tb 5d": 18, "Ir 5d": 18, "the rest": 18}, "states_at_the_fermi_level_per_eV_per_atom_of_its_element": {"Tb 5d": 0.23, "Ir 5d": 0.23, "Si 3p": 0.19}}, "structure": {"cell": {"a": 4.176, "c": 9.78}, "sites": [["Tb", "2a", 0, 0, 0], ["Ir", "2a", 0, 0, 0.3447], ["Si", "2a", 0, 0, 0.5824], ["Si", "4b", 0, 0.5, 0.2327]], "relaxed_in": "r²SCAN", "starting_structure": "a calculated one from the Materials Project"}, "ground_state": {"method": "r²SCAN", "program": "our DFT code", "energy_above_hull_meV_per_atom": 0, "magnetic_order_without_4f_moments": "none"}, "notes_on_the_results": {"notes": ["Within 1.5 eV of the Fermi level the density of states, per eV and atom and averaged over about 0.1 eV, is highest (0.43) at −1.25 eV. Within 1.5 eV of the Fermi level it is lowest (0.24) at −0.35 eV."]}, "run_times": {"this_property": ["Our DFT code, r²SCAN single point with density of states (5 atoms, 9×9×9 k-mesh, 17×17×17 k-mesh for the density of states): 41 s on 4 vCPUs (AMD EPYC)."]}}